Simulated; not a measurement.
{"formula": "Sr2GeSe2S2", "space_group": "Ama2", "property": "band gap", "method": {"name": "HSE06, without phonons or spin–orbit coupling, but for the values that name the coupling", "program": "dft", "known_error": "In our tests on 150 semiconductors to which it gave 1 to 4 eV, HSE06 missed the measured gap by 0.3 eV on average, and was up to about 1 eV too narrow in ionic ones."}, "notes": ["In our tests on 16 gaps under 4 eV, HSE06 with the coupling was 0.2 eV narrower than measured on average, and it can be 1 eV narrower in an ionic crystal.", "Coordinates of k are in the reciprocal axes of the conventional cell."], "values": {"band_gap_eV": 3.2, "gap_type": "indirect, but nearly direct", "valence_top_at": "Γ", "conduction_bottom_at": "zone-boundary point k = (0, 1, 0)", "least_direct_gap_eV": 3.21, "least_direct_gap_at": "zone-boundary point k = (0, 1, 0)", "band_gap_with_spin_orbit_eV": 3.13}, "structure": {"cell": {"a": 10.034, "b": 10.278, "c": 7.245}, "sites": [["Sr", "4a", 0, 0, 0], ["Sr", "4b", 0.25, 0.1815, 0.4553], ["Ge", "4b", 0.25, 0.2818, 0.9604], ["Se", "8c", 0.0583, 0.2917, 0.1479], ["S", "4b", 0.25, 0.0867, 0.8275], ["S", "4b", 0.25, 0.4295, 0.7341]], "relaxed_in": "r²SCAN+rVV10", "starting_structure": "a calculated one, made by putting other elements into a structure from the Materials Project or the Crystallography Open Database and relaxing it with the learned potential PET-OMat"}, "ground_state": {"method": "r²SCAN+rVV10", "program": "dft", "energy_above_hull_meV_per_atom": 0, "band_gap_eV": 2.59, "magnetic_order": "none"}, "notes_on_the_results": {"notes": ["The gap with spin–orbit coupling is HSE06's, less the 0.07 eV that the coupling takes from the gap in r²SCAN on this structure."]}, "run_times": {"this_property": ["HSE06 single point with band energies (14 atoms, 32 k-points, bands at 1 k-point): 45 s on 16 vCPUs (AMD EPYC).", "r²SCAN single point, 2 runs (14 atoms): 19 s (32 k-points) and 36 s (108 k-points) on 4 vCPUs (AMD EPYC).", "r²SCAN single point with band energies (14 atoms, 32 k-points, bands at 54 k-points): 17 s on 16 vCPUs (AMD EPYC).", "r²SCAN single point with band energies (14 atoms, 32 k-points, bands at 8 k-points): 20 s on 4 vCPUs (AMD EPYC).", "r²SCAN+SOC single point with band energies (14 atoms, 32 k-points, with a search for the band edges over many further k-points): 86 s on 16 vCPUs (AMD EPYC).", "Together these used 44 vCPU-minutes.", "Of these, the runs added for a study of the band edges with spin–orbit coupling (methods run: r²SCAN, r²SCAN+SOC) used 32 vCPU-minutes.", "A calculation may also rest on runs that weren't added for it."]}}